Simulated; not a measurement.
{"material": "amorphous Hf₅₂Zr₃₁Si₁₇ oxide", "nominal_atomic_percent": {"Hf": 17.33, "O": 66.67, "Si": 5.67, "Zr": 10.33}, "how_its_cells_were_made": "The learned potential PET-MAD-S 1.6 cooled 6 melts of about 100 atoms (starting temperature 4200 to 4500 K) at 92 to 99 K/ps, with its pressure corrected to DFT's, to 45% of their starting temperature, and then to 300 K in a few ps. VASP, in r²SCAN+rVV10 without spin, then relaxed each glass's atoms and volume at 0 K. Springs kept the hot anions from pairing. So fast a quench leaves more disorder than a real glass has, and the composition may really crystallise or unmix.", "cell": "Number 5 of 6. One cell's values scatter about the glass's.", "atoms_in_the_cell": {"Hf": 18, "O": 68, "Si": 5, "Zr": 11}, "structure": {"method": "A learned potential's quench, last relaxed in r²SCAN+rVV10 by our DFT code.", "cubic_cell_side_angstrom": 10.891, "positions_angstrom": {"Hf": [[3.83, 9.21, 1.82], [3.59, 3.81, 1.83], [1.97, 4.74, 6.95], [7.14, 7.53, 8.13], [5.91, 8.45, 4.82], [9.14, 9.44, 4.52], [4.65, 3.63, 9.13], [10.51, 1.77, 8.88], [2.69, 6.74, 4.48], [3.32, 0.66, 3.58], [9.51, 2.51, 1.03], [3.85, 0.76, 10.53], [1.65, 6.57, 1.37], [0.75, 4.04, 3.66], [5.24, 6.92, 0.01], [7.49, 0.33, 9.56], [4.82, 3.02, 5.46], [0.26, 9.98, 1.89]], "O": [[7.13, 7.54, 10.37], [0.3, 2.64, 4.94], [3.28, 7.26, 0.12], [9.18, 7.83, 8.5], [6.9, 9.49, 8.36], [8.43, 4.42, 0.19], [0.06, 3.04, 10.39], [3.4, 10.5, 8.08], [2.47, 5.23, 2.96], [4.63, 8.61, 6.54], [3.42, 2.14, 8.92], [4.2, 0.41, 1.62], [10.22, 9.63, 6.27], [2.97, 3.2, 6.03], [9.44, 10.64, 8.93], [1.17, 3.19, 8.09], [6.84, 3.1, 9.22], [9.4, 4.57, 4.14], [5.03, 5.54, 1.68], [5.18, 1.58, 4.0], [5.54, 3.77, 7.18], [0.18, 6.12, 10.72], [4.49, 9.66, 3.73], [4.8, 4.14, 3.7], [4.9, 6.72, 4.1], [2.17, 0.6, 5.25], [8.06, 2.64, 2.73], [1.69, 8.08, 5.5], [4.11, 9.58, 10.64], [10.8, 10.42, 3.86], [9.55, 8.71, 10.82], [2.68, 7.75, 2.74], [5.51, 0.64, 9.33], [5.82, 5.04, 10.26], [8.79, 1.78, 10.14], [7.14, 1.07, 7.43], [7.56, 8.04, 3.7], [2.57, 2.54, 2.98], [10.79, 3.58, 2.01], [1.93, 0.15, 10.29], [9.46, 2.79, 7.61], [9.7, 8.66, 2.61], [8.45, 6.76, 1.49], [5.13, 7.05, 8.6], [3.12, 4.84, 8.77], [1.27, 5.42, 5.2], [4.61, 1.24, 6.42], [0.18, 6.22, 2.75], [7.29, 10.35, 0.35], [0.66, 0.75, 7.44], [7.21, 3.13, 5.1], [7.14, 5.21, 3.42], [2.32, 4.73, 0.52], [5.66, 8.19, 1.59], [3.56, 6.17, 6.4], [7.77, 10.41, 2.93], [2.12, 10.35, 2.52], [6.93, 7.35, 6.23], [2.65, 7.82, 8.21], [0.48, 8.92, 8.72], [8.87, 0.72, 5.09], [1.25, 8.58, 0.69], [4.36, 2.84, 0.24], [10.28, 0.72, 1.3], [6.6, 10.22, 5.45], [0.63, 5.86, 7.95], [7.98, 5.54, 8.86], [9.76, 7.46, 5.16]], "Si": [[7.32, 4.47, 9.93], [8.0, 3.83, 3.83], [5.53, 5.51, 3.22], [9.87, 9.13, 9.26], [3.98, 7.39, 7.46]], "Zr": [[9.1, 6.56, 10.53], [9.23, 6.58, 3.41], [5.36, 10.54, 7.4], [2.61, 1.29, 7.25], [2.3, 9.06, 9.8], [7.14, 0.88, 4.1], [0.23, 7.87, 6.75], [1.17, 4.59, 9.73], [7.56, 2.88, 7.23], [7.71, 8.81, 1.49], [0.05, 0.77, 5.47]]}}, "density": {"method": "The volume that VASP's r²SCAN+rVV10 gave after the learned potential's quench.", "known_error": "It was 4% from the measured density (root mean square) in 45 oxide glasses and dense films.", "g_per_cm3": 7.0}, "thermal_conductivity": {"method": "Calculated by the harmonic theory of Allen and Feldman, in r²SCAN+rVV10 without spin, by our plane-wave PAW DFT code. That relaxed the cell's atoms again at its volume, to 0.003 eV/Å, and found its force constants by perturbation theory, at 500 eV and Γ. They were interpolated to 4×4×4 wavevectors, with the long-ranged forces of the Born charges. A mode's diffusivity sums its couplings to the others by the heat flux, and we gave that sum's delta function a Gaussian's standard deviation of 1.1 meV, which is four spacings of the lower half of the modes. The modes have Bose–Einstein statistics, and the structure is frozen at every temperature. Anharmonicity, the long free paths of sound waves, any electrons' heat and a film's interfaces are left out.", "known_error": "It usually reads low, and it failed its check on films. For about 55 bulk oxide glasses at room temperature, it gave a median 0.8 of the measured value, and 0.65 to 1.1 for eight in ten. About a quarter of those were measured as diffusivities, which we multiplied by our own heat capacities. For 19 oxide and nitride films the median was 0.8 too, but that range was 0.5 to 1.6, and it predicted the changes between one laboratory's films no better than assuming none. In–Zn and In–Ga–Zn oxides read 0.45 to 0.75, and no oxide of Hf or Zr could be checked. Other temperatures are nearly unchecked, and the cold values can be much lower still, as Si₃N₄'s was at 100 K.", "at_300_k_w_per_m_k": 0.79, "along_x_y_and_z_at_300_k_w_per_m_k": [0.76, 0.77, 0.84], "by_temperature_w_per_m_k": {"100 K": 0.389, "150 K": 0.541, "200 K": 0.652, "250 K": 0.732, "300 K": 0.79, "400 K": 0.863, "500 K": 0.905, "600 K": 0.93}}, "dielectric_response": {"method": "Perturbation theory in r²SCAN+rVV10 by our DFT code, on a shifted 2×2×2 mesh, with the ions' part from the harmonic modes at Γ. One soft mode can dominate that part in a cell.", "known_error": "These weren't themselves checked against measurements. In 356 oxide cells both constants were a median 2% above those of a method in VASP, whose static constant erred by about 25% against measured oxides. That one was 1.6 to 1.8 times too high for five of nine films with much La or Zr, and only 0.4 to 0.6 of the four highest measured constants, those of Nb₂O₅, SrTa₂O₆, LaLuO₃ and a bismuth borate.", "electronic_dielectric_constant": 4.1, "static_dielectric_constant": 20.9, "mean_born_charges_e": {"Hf": 4.97, "O": -2.39, "Si": 3.47, "Zr": 5.06}}, "run_times": ["r²SCAN+rVV10 relaxation, perturbation theory with a field and Allen–Feldman sums in our DFT code (102 atoms): 730 s on 16 vCPUs (AMD EPYC)."]}